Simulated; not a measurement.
{"series": "Wet etching by peracetic acid, as an oxidant, with 3 further water molecules: Si–H on cages cut from silicon", "what_changes": "the site", "about": "These values are gathered from the members' own records, and the series may have further members that aren't given here. A pair of members is compared in the methods that have both. The methods disagree on it if two put it in opposite orders, each by more than any stated margin, and it's otherwise too close to tell if one is within that margin. Signs are counted likewise. A percentage is null where the mean size is within the margin. Agreement between methods doesn't show that they're right.", "quantities": [{"quantity": "the free-energy barrier at 25 °C, in kJ/mol, as the largest rise from the separate reactants, their complex or an intermediate", "methods_and_checks": ["Each cluster is a free molecule, whose name gives the bond that breaks after a dash, or as atoms 1 and 2 of its SMILES, and one step's rate isn't a film's etch rate. The functionals' values are def2-TZVPD single points by PySCF 2.15.1, in SMD water unless another continuum is named, on B3LYP-D4's structures, which a learned potential proposed, and with B3LYP-D4's vibrations. Any CCSD(T) is Psi4 1.11's DLPNO, with MP2's correction to the basis limit and ωB97M-V's solvation. The separate reactants are the cluster alone, and the etchant with its waters, each at 1 mol/L but for water, which is pure. Every method's barrier is along the path whose top is the lowest found by ωB97M-V, though it may start from a minimum beside that path, and every method's highest free energy is on that same path, which needn't be the lowest by the other methods. These calculations missed their check against measurements. ωB97M-V's barriers are 13 kJ/mol (17%) off on average for molecules in water, and order 49 of 53 clearly different pairs rightly, but its differences are about as far off as the measured ones are large. Against films' etch rates it's 27 kJ/mol (30%) off for Si, Ge and their compounds, and 44 (54%) too low for metals' oxides. It orders only 24 of 35 clear pairs of films rightly, and wrongly makes nitride faster than silica in dilute HF, and Ge slower than Si in H₂O₂.", "In our oxidations by peroxides, ωB97M-V is on average 14 kJ/mol (about 12% of the barrier) above CCSD(T) at 100 highest saddles whose O–O is over 1.7 Å, by up to 49, but on average level with it at 292 shorter ones. So a barrier with a long O–O is probably too high, and its choice between two mechanisms with unlike O–O lengths is unreliable.", "The products' complex is the lowest oxidised form that was found, which may lie further steps beyond the last saddle."], "members": [{"member": "Si–H at a corner of a ten-atom cage cut from silicon and capped with H, as on a (111) face", "note": "Oxidation in one step. Its record lists a doubt.", "ωB97M-V": 138.6, "PBE0-D3(BJ)": 104.9, "r²SCAN-D4": 70.3, "LC-ωPBE-D3(BJ)": 156.8, "ωB97M-V in C-PCM": 146.4}, {"member": "SiH–H on an edge of a ten-atom cage cut from silicon and capped with H, as on a (100) face", "note": "Oxidation in several steps.", "ωB97M-V": 134.5, "PBE0-D3(BJ)": 114.7, "LC-ωPBE-D3(BJ)": 155.3, "ωB97M-V in C-PCM": 149.0}, {"member": "Si(OH)–H on an edge of a ten-atom cage cut from silicon and capped with H, as on a (100) face", "note": "Oxidation in several steps.", "ωB97M-V": 96.2, "PBE0-D3(BJ)": 82.7, "r²SCAN-D4": 56.1, "LC-ωPBE-D3(BJ)": 111.4, "ωB97M-V in C-PCM": 109.6}, {"member": "Si–H on the dimer of a nine-atom cage cut from Si(100) and capped with H", "note": "Oxidation in one step. Its record lists a doubt.", "ωB97M-V": 135.5, "PBE0-D3(BJ)": 116.4, "LC-ωPBE-D3(BJ)": 153.8, "ωB97M-V in C-PCM": 148.4}]}, {"quantity": "the path's highest free energy above the separate reactants at 25 °C, in kJ/mol", "methods_and_checks": ["Each cluster is a free molecule, whose name gives the bond that breaks after a dash, or as atoms 1 and 2 of its SMILES, and one step's rate isn't a film's etch rate. The functionals' values are def2-TZVPD single points by PySCF 2.15.1, in SMD water unless another continuum is named, on B3LYP-D4's structures, which a learned potential proposed, and with B3LYP-D4's vibrations. Any CCSD(T) is Psi4 1.11's DLPNO, with MP2's correction to the basis limit and ωB97M-V's solvation. The separate reactants are the cluster alone, and the etchant with its waters, each at 1 mol/L but for water, which is pure. Every method's barrier is along the path whose top is the lowest found by ωB97M-V, though it may start from a minimum beside that path, and every method's highest free energy is on that same path, which needn't be the lowest by the other methods. These calculations missed their check against measurements. ωB97M-V's barriers are 13 kJ/mol (17%) off on average for molecules in water, and order 49 of 53 clearly different pairs rightly, but its differences are about as far off as the measured ones are large. Against films' etch rates it's 27 kJ/mol (30%) off for Si, Ge and their compounds, and 44 (54%) too low for metals' oxides. It orders only 24 of 35 clear pairs of films rightly, and wrongly makes nitride faster than silica in dilute HF, and Ge slower than Si in H₂O₂.", "In our oxidations by peroxides, ωB97M-V is on average 14 kJ/mol (about 12% of the barrier) above CCSD(T) at 100 highest saddles whose O–O is over 1.7 Å, by up to 49, but on average level with it at 292 shorter ones. So a barrier with a long O–O is probably too high, and its choice between two mechanisms with unlike O–O lengths is unreliable.", "The products' complex is the lowest oxidised form that was found, which may lie further steps beyond the last saddle."], "members": [{"member": "Si–H at a corner of a ten-atom cage cut from silicon and capped with H, as on a (111) face", "ωB97M-V": 138.6, "PBE0-D3(BJ)": 104.9, "r²SCAN-D4": 70.3, "LC-ωPBE-D3(BJ)": 156.8, "ωB97M-V in C-PCM": 146.4}, {"member": "SiH–H on an edge of a ten-atom cage cut from silicon and capped with H, as on a (100) face", "ωB97M-V": 134.5, "PBE0-D3(BJ)": 114.7, "LC-ωPBE-D3(BJ)": 155.3, "ωB97M-V in C-PCM": 149.0}, {"member": "Si(OH)–H on an edge of a ten-atom cage cut from silicon and capped with H, as on a (100) face", "ωB97M-V": 96.2, "PBE0-D3(BJ)": 82.7, "r²SCAN-D4": 56.1, "LC-ωPBE-D3(BJ)": 111.4, "ωB97M-V in C-PCM": 109.6}, {"member": "Si–H on the dimer of a nine-atom cage cut from Si(100) and capped with H", "ωB97M-V": 135.5, "PBE0-D3(BJ)": 116.4, "LC-ωPBE-D3(BJ)": 153.8, "ωB97M-V in C-PCM": 148.4}]}, {"quantity": "the free energy of the whole reaction with the neutral reagent, between separate molecules with no explicit water at 25 °C, in kJ/mol", "methods_and_checks": ["Each cluster is a free molecule, whose name gives the bond that breaks after a dash, or as atoms 1 and 2 of its SMILES, and one step's rate isn't a film's etch rate. The functionals' values are def2-TZVPD single points by PySCF 2.15.1, in SMD water unless another continuum is named, on B3LYP-D4's structures, which a learned potential proposed, and with B3LYP-D4's vibrations. Any CCSD(T) is Psi4 1.11's DLPNO, with MP2's correction to the basis limit and ωB97M-V's solvation. The separate reactants are the cluster alone, and the etchant with its waters, each at 1 mol/L but for water, which is pure.", "Against eight measured equilibria, ωB97M-V's net reactions are 28 kJ/mol (109%) too favourable for the four in which HF replaces a borate's OH, and 6 (47%) off on average for the rest."], "members": [{"member": "Si–H at a corner of a ten-atom cage cut from silicon and capped with H, as on a (111) face", "ωB97M-V": -398.3, "PBE0-D3(BJ)": -390.1, "r²SCAN-D4": -385.6, "LC-ωPBE-D3(BJ)": -399.4, "CCSD(T)": -405.0, "ωB97M-V in C-PCM": -393.7}, {"member": "SiH–H on an edge of a ten-atom cage cut from silicon and capped with H, as on a (100) face", "ωB97M-V": -404.9, "PBE0-D3(BJ)": -396.0, "r²SCAN-D4": -391.3, "LC-ωPBE-D3(BJ)": -406.4, "CCSD(T)": -412.1, "ωB97M-V in C-PCM": -400.5}, {"member": "Si(OH)–H on an edge of a ten-atom cage cut from silicon and capped with H, as on a (100) face", "ωB97M-V": -435.8, "PBE0-D3(BJ)": -425.9, "r²SCAN-D4": -422.1, "LC-ωPBE-D3(BJ)": -437.3, "CCSD(T)": -442.5, "ωB97M-V in C-PCM": -431.5}, {"member": "Si–H on the dimer of a nine-atom cage cut from Si(100) and capped with H", "ωB97M-V": -397.9, "PBE0-D3(BJ)": -390.0, "r²SCAN-D4": -385.4, "LC-ωPBE-D3(BJ)": -399.5, "CCSD(T)": -405.0, "ωB97M-V in C-PCM": -393.4}], "agreement": {"margin": 4.0, "all methods": {"on_each_member's_sign": {"agree": 4, "disagree": 0}, "on_each_pair's_order": {"agree": 5, "disagree": 0, "too_close_to_tell": 1}}, "PBE0-D3(BJ) against ωB97M-V": {"on_each_member's_sign": {"agree": 4, "disagree": 0}, "on_each_pair's_order": {"agree": 5, "disagree": 0, "too_close_to_tell": 1}, "mean_difference": 8.72, "mean_absolute_difference_as_percent_of_the_mean_size": 2.1, "mean_absolute_difference_in_changes_between_members_as_percent_of_their_mean_size": 5.6}, "r²SCAN-D4 against ωB97M-V": {"on_each_member's_sign": {"agree": 4, "disagree": 0}, "on_each_pair's_order": {"agree": 5, "disagree": 0, "too_close_to_tell": 1}, "mean_difference": 13.1, "mean_absolute_difference_as_percent_of_the_mean_size": 3.2, "mean_absolute_difference_in_changes_between_members_as_percent_of_their_mean_size": 3.7}, "LC-ωPBE-D3(BJ) against ωB97M-V": {"on_each_member's_sign": {"agree": 4, "disagree": 0}, "on_each_pair's_order": {"agree": 5, "disagree": 0, "too_close_to_tell": 1}, "mean_difference": -1.42, "mean_absolute_difference_as_percent_of_the_mean_size": 0.3, "mean_absolute_difference_in_changes_between_members_as_percent_of_their_mean_size": 1.2}, "CCSD(T) against ωB97M-V": {"on_each_member's_sign": {"agree": 4, "disagree": 0}, "on_each_pair's_order": {"agree": 5, "disagree": 0, "too_close_to_tell": 1}, "mean_difference": -6.93, "mean_absolute_difference_as_percent_of_the_mean_size": 1.7, "mean_absolute_difference_in_changes_between_members_as_percent_of_their_mean_size": 1.6}, "ωB97M-V in C-PCM against ωB97M-V": {"on_each_member's_sign": {"agree": 4, "disagree": 0}, "on_each_pair's_order": {"agree": 5, "disagree": 0, "too_close_to_tell": 1}, "mean_difference": 4.45, "mean_absolute_difference_as_percent_of_the_mean_size": 1.1, "mean_absolute_difference_in_changes_between_members_as_percent_of_their_mean_size": 0.8}}}]}